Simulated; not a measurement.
{"formula": "ScIr2", "space_group": "P6_3/mmc", "property": "electric field gradients and quadrupole couplings", "method": {"name": "r²SCAN", "program": "dft", "known_error": "These runs use's own PAW data, which differ from the ground state's."}, "notes": ["The gradients are for atoms at rest. Vzz is the tensor's principal value of largest size. A coupling is the size of eQVzz/h, for the isotope's tabulated quadrupole moment Q (Stone, IAEA, INDC(NDS)-0833, 2021). A site's number counts its element's sites in the structure's order.", "Spin–orbit coupling is left out, which can move the gradients at and beside Ir. In our tests it moved some heavy elements' by next to nothing, and Bi's in Bi₂Se₃ by over half."], "caution": "Some of these results are doubtful; see the notes after them.", "values": {"sites": {"Sc": {"Vzz_1e21_V_per_m2": -0.07, "asymmetry": 0.0, "isotope": "45Sc", "quadrupole_coupling_size_MHz": 0.394, "highest_NQR_line_MHz": 0.084}, "Ir1": {"Vzz_1e21_V_per_m2": -12.6, "asymmetry": 0.0, "Vzz_axis": "along c", "isotope": "191Ir", "quadrupole_coupling_size_MHz": 248, "highest_NQR_line_MHz": 124}, "Ir2": {"Vzz_1e21_V_per_m2": -20.5, "asymmetry": 0.13, "Vzz_axis": "at right angles to c", "isotope": "191Ir", "quadrupole_coupling_size_MHz": 404, "highest_NQR_line_MHz": 202}}}, "structure": {"cell": {"a": 5.204, "c": 8.45}, "sites": [["Sc", "4f", "1/3", "2/3", 0.0691], ["Ir", "2a", 0, 0, 0], ["Ir", "6h", 0.8291, 0.6582, 0.25]], "relaxed_in": "r²SCAN", "starting_structure": "a calculated one from the Open Quantum Materials Database"}, "ground_state": {"method": "r²SCAN", "program": "dft", "energy_above_hull_meV_per_atom": 0, "magnetic_order": "none"}, "notes_on_the_results": {"notes": ["By Löwdin's projections in the DFT code, Ir1's d orbitals hold 7.93 electrons, and dxy + dx²−y² − (dxz + dyz)/2 − dz² is +0.27, with z along the axis of Vzz; Ir2's d orbitals hold 7.98 electrons, and dxy + dx²−y² − (dxz + dyz)/2 − dz² is +0.19, with z along the axis of Vzz. These counts move charge from anions to cations, so they compare only between sites with like neighbours, and to about 0.03 electron. A positive imbalance makes Vzz more positive, but uneven p orbitals, which aren't counted, often outweigh it.", "The gradient at Ir1 and Ir2 is less sure than the known error says.", "At Sc, a coarser mesh of k-points may change the gradient by up to a quarter, or by 0.04 × 10²¹ V/m² where it is small."]}, "run_times": {"this_property": ["r²SCAN single point with electric field gradients (12 atoms, 1,152 k-points): 88 s on 4 vCPUs (Intel Xeon).", "r²SCAN single point with electric field gradients on a coarser k-mesh as a check (12 atoms, 600 k-points): 23 s on 4 vCPUs (Intel Xeon).", "r²SCAN single point (12 atoms, 600 k-points): 31 s on 4 vCPUs (AMD EPYC).", "Together these used 9.5 vCPU-minutes."]}}